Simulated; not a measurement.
{"formula": "TmNi2B2C", "space_group": "I4/mmm", "property": "sound speeds, the Debye temperature, and rough estimates of the thermal conductivity", "method": {"name": "Christoffel's equation for sound, starting from the crystal as relaxed in revPBE", "program": "dft", "run_in": "revPBE", "by_quantity": ["Debye temperature, longitudinal speed of sound, transverse speed of sound: revPBE, from the elastic constants"], "in_general": "The elastic constants, from strained cells in the ground state's own method, give the speeds and the Debye temperature. Cahill's model gives the conductivity of a glass, and Slack's formula a rough one for the crystal, with no scattering calculated and the anharmonicity guessed from Poisson's ratio. In our test on 51 measured crystals, with r²SCAN's elastic constants, Slack's was typically off by a factor of 2.6, either way. The ground state's own program gives the stresses. Our own scripts fit the elastic constants to them, and apply the published formulas.", "caveats": ["Our PAW files hold the 4f electrons of Tm in the core, as those of a trivalent ion, so its 4f moments and levels are left out unless a method treats that shell by name."]}, "values": {"longitudinal_sound_speed_of_a_polycrystal_in_km/s": 5.84, "shear_sound_speed_of_a_polycrystal_in_km/s": 3.0, "Debye_mean_of_the_sound_speeds_in_km/s": 3.32, "highest_sound_speed_in_any_direction_in_km/s": 6.45, "lowest_sound_speed_in_any_direction_in_km/s": 2.63, "acoustic_impedance_of_a_polycrystal_in_MRayl": 47.6, "Debye_temperature_from_the_elastic_constants_in_K": 446, "least_lattice_thermal_conductivity_at_300_K_by_Cahill's_model_in_W/(m_K)": 1.14, "lattice_thermal_conductivity_at_300_K_by_Slack's_formula_in_W/(m_K)": null}, "structure": {"cell": {"a": 3.513, "c": 10.573}, "sites": [["Tm", "2a", 0, 0, 0], ["Ni", "4d", 0, 0.5, 0.25], ["B", "4e", 0, 0, 0.3584], ["C", "2b", 0, 0, 0.5]], "relaxed_in": "revPBE", "starting_structure": "a calculated one from the Materials Project"}, "notes_on_the_results": {"notes": ["Sound, from the elastic constants by the DFT code's revPBE: in a polycrystal 5.84 km/s lengthwise and 3.00 in shear, from a bulk modulus of 181 GPa, a shear modulus of 73.1 GPa and a density of 8.14 g/cm³. Its acoustic impedance is 47.6 MRayl.", "The three waves' speeds in km/s are 5.76, 4.02 and 2.63 along a; 5.88, 2.63 and 2.63 along c. Over all directions they range from 2.63 to 6.45.", "Debye temperature: 446 K, from a mean speed of 3.32 km/s, which is over the single crystal's directions and weights the slowest waves most.", "Cahill's model gives 1.14 W/(m K) at 300 K for the conductivity that its lattice would have as a glass, which is roughly the least that it could have.", "In revPBE it is a metal, whose electrons carry and scatter heat, so Slack's estimate is left out."]}, "run_times": {"this_calculation": ["revPBE relaxation in a fixed cell for the elastic constants, 4 runs (6 atoms, 19×19×19 k-mesh, 4 steps): 22 to 45 s each on 16 vCPUs (AMD EPYC), summing to 2.2 min."]}}